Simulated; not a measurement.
{"formula": "FeNiB2", "space_group": "Amm2", "property": "relaxed structure and formation energy", "method": {"name": "r²SCAN", "program": "dft", "known_error": "On magnetic metals in our tests, it missed measured formation enthalpies by 0.08 eV per atom and volumes by 2% on average. Its competing phases and elements may have used one too. Put on one zero, their energies agreed within 0.13 meV per atom in nine of ten, but about one magnetic run in fifty ended in another state."}, "notes": ["A learned potential took the relaxation's first steps, and DFT finished it. No distortion of lower symmetry was looked for, except any that an order of spins or orbitals brings, so the crystal may be unstable against one.", "The hull is built from a list of measured and predicted phases of these elements, in the same method. Most of those were relaxed by a learned potential and then loosely by DFT, which in a few left the potential's cell as it was.", "In our tests the cohesive energies of 22 transition metals missed by 0.4 eV per atom on average, and a compound carries its elements' errors in proportion.", "The states at the Fermi level are averaged over about 0.1 eV.", "A label such as B1 counts that element's sites, in the structure's order.", "r²SCAN puts the magnetic metals Cr, Fe and Co too low in energy beside many of their compounds, so one that has been made can seem unstable, most of all where that element is among its competing phases. In our tests, the formation energies of CoSb, Co₂P, Zr₂Co, HfCo₂, FeGe, FeSi and Cr₃Si lay about 0.1 to 0.2 eV per atom above measured ones, but those of Pt's alloys with Cr or Fe (CrPt₃, FePt, FePt₃ and Fe₃Pt) lay about as far below.", "r²SCAN can give a metal moments that are too large, or that the real one lacks, and can choose the wrong order."], "caution": "Some of these results are doubtful; see the notes after them.", "values": {"formation_energy_eV_per_atom": -0.264, "energy_above_hull_meV_per_atom": 0, "cohesive_energy_eV_per_atom": 5.69, "band_gap_eV": 0.0, "states_at_fermi_level_per_eV_per_atom": 0.28, "unenhanced_sommerfeld_coefficient_mJ_per_K2_per_mol_of_atoms": 0.66, "density_g_per_cm3": 7.1, "volume_Å3_per_atom": 7.96, "magnetic_order": "antiferromagnetic", "kind_of_order_is_decided_in_this_method": true, "net_moment_μB_per_formula_unit": 0.0, "dimensions_of_bonding": 3, "is_polar": true, "nearest_neighbours_Å": {"B–B": 1.81, "Fe–B": 2.11, "Ni–B": 2.11}, "neighbours": {"Fe": "7 B (1 at 2.11 and 6 at 2.15 Å), 6 Ni (2 at 2.58 and 4 at 2.61 Å) and 4 Fe (2 at 2.92 and 2 at 2.96 Å)", "Ni": "7 B (1 at 2.11, 2 at 2.14 and 4 at 2.15 Å) and 6 Fe (2 at 2.58 and 4 at 2.61 Å)", "B1": "2 B at 1.81 Å (110° apart), 3 Fe (1 at 2.11 and 2 at 2.15 Å) and 4 Ni at 2.15 Å", "B2": "2 B at 1.81 Å (110° apart), 3 Ni (1 at 2.11 and 2 at 2.14 Å) and 4 Fe at 2.15 Å"}, "shortest_distances_of_other_pairs_Å": {"Ni–Ni": 2.92}, "lowest_mixture_of_other_formulas": [{"formula": "FeB", "space_group": "Cmcm", "share_of_atoms": 0.5, "formation_energy_eV_per_atom": -0.265, "structure_is_from": "the Materials Project"}, {"formula": "Ni4B3", "space_group": "Pnma", "share_of_atoms": 0.438, "formation_energy_eV_per_atom": -0.283, "structure_is_from": "the Materials Project"}, {"formula": "B", "share_of_atoms": 0.062}], "energy_above_that_mixture_meV_per_atom": -7}, "structure": {"cell": {"a": 2.964, "b": 2.92, "c": 7.361}, "sites": [["Fe", "2a", 0, 0, 0], ["Ni", "2b", 0.5, 0, 0.2866], ["B", "2a", 0, 0, 0.7138], ["B", "2b", 0.5, 0, 0.5736]], "relaxed_in": "r²SCAN", "before_relaxation": {"source": "a calculated one from the Open Quantum Materials Database", "space_group": "Amm2", "cell": {"a": 2.992, "b": 2.921, "c": 7.342}, "sites": [["Fe", "2a", 0, 0, 0], ["Ni", "2b", 0.5, 0, 0.2853], ["B", "2a", 0, 0, 0.7112], ["B", "2b", 0.5, 0, 0.5714]]}}, "notes_on_the_results": {"notes": ["The formation energy is relative to ferromagnetic bcc Fe, ferromagnetic fcc Ni and α-rhombohedral B.", "Another structure of this formula, one from our own calculations in space group Pmn2_1, lies 18 meV per atom above the crystal.", "The relaxed crystal is itself among the listed phases, one from OQMD.", "In its magnetic order, a distortion shifts atoms by up to 0.01 Å, which is averaged out in the structure that is given.", "Its electrons could fill whole bands, but these overlap the next by at least 1.18 eV."]}, "run_times": {"relaxation_and_ground_state": ["The learned potential PET-OMat, first guess at the structure, which DFT may not use (4 atoms): 9 s on 4 vCPUs (AMD EPYC).", "r²SCAN single point, 14 runs: from 8 s (4 atoms, 288 k-points, spin-polarised) to 22 s (8 atoms, 800 k-points, spin-polarised, light settings) on 4 vCPUs, summing to 3.4 min.", "r²SCAN single point, 9 runs (spin-polarised): from 9 s (8 atoms, 720 k-points, light settings) to 78 s (16 atoms, 1,824 k-points) on 16 vCPUs (AMD EPYC), summing to 4.1 min.", "r²SCAN relaxation, 6 runs (spin-polarised): from 11 s (4 atoms, 1,200 k-points, 6 steps) to 42 s (4 atoms, 6,600 k-points, 7 steps) on 16 vCPUs (AMD EPYC), summing to 2.4 min.", "r²SCAN single point with band energies (16 atoms, 1,824 k-points, bands at 462 k-points, spin-polarised): 1.8 min on 16 vCPUs (AMD EPYC).", "Together these used 2.4 vCPU-hours."]}}